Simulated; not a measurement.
{"formula": "SrAgF6", "space_group": "R-3m", "property": "magnetic ground state among collinear orders", "method": {"name": "r²SCAN", "program": "dft", "known_error": "On oxides and halides that come out as metals without a U in our tests, it told rightly whether a magnet has a net moment or is an antiferromagnet in 25 of 44, and gave moments to 32 of 38 that have no magnetic order. Its competing phases and elements may have used any of our builds. Put on one zero, their energies agreed within 0.13 meV per atom in nine of ten, but about one magnetic run in fifty ended in another state."}, "notes": ["The moments are spins alone, and a site's is that within a sphere whose radius is about 0.4 of its atom's shortest bond.", "The polarisation is averaged over about 0.1 eV.", "Without a U, r²SCAN can turn an insulating oxide or halide with moments into a metal.", "r²SCAN can give a metal moments that are too large, or that the real one lacks, and can choose the wrong order."], "caution": "Some of these results are doubtful; see the notes after them.", "values": {"magnetic_order": "ferromagnetic", "kind_of_order_is_decided_in_this_method": false, "net_moment_μB_per_formula_unit": 1.0, "magnetisation_T": 0.11, "site_moments_μB": {"Ag": 0.47, "F": 0.08}, "spin_polarisation_at_fermi_level_percent": 100, "whole_band_gap_of_the_insulating_spin_eV": 1.66, "list_of_orders": [{"order": "spins opposed in all of the Ag–Ag pairs at 4.81 Å and none at 6.27 Å", "energy_meV_per_magnetic_atom": -0.2}, {"order": "parallel spins", "energy_meV_per_magnetic_atom": 0}, {"order": "spins opposed in 2/3 of the Ag–Ag pairs at 4.81 Å and 1/3 at 6.27 Å", "energy_meV_per_magnetic_atom": 13.8}, {"order": "spins opposed in 1/3 of the Ag–Ag pairs at 4.81 Å and 2/3 at 6.27 Å", "energy_meV_per_magnetic_atom": 52}]}, "structure": {"cell": {"a": 7.296, "c": 6.966}, "sites": [["Ag", "3a", 0, 0, 0], ["Sr", "3b", 0, 0, 0.5], ["F", "18h", 0.1197, 0.8803, 0.1831]], "relaxed_in": "r²SCAN", "starting_structure": "a calculated one from the Alexandria database"}, "ground_state": {"method": "r²SCAN", "program": "dft", "energy_above_hull_meV_per_atom": 14}, "notes_on_the_results": {"notes": ["By their coarse meshes of k-points, the list's energies can be several meV off.", "In a separate calculation of its elastic constants at 0 K, a strain lowered the structure's energy, so it came out mechanically unstable. These values are for it undistorted.", "The crystal lies 14 meV per atom above another structure of this formula, one from Alexandria in space group P-1.", "The magnetic order is undecided, since the lowest states are too close to rank with confidence. One of them has opposed spins and no net moment, and the values are for another.", "This is the lowest state found from seven collinear starts. The list's distances and energies, per Ag, are from rougher runs with fewer k-points, on the structure relaxed from parallel spins. With the full k-points, and relaxed only where that promised a gain, the best other state lies 0.4 meV per Ag higher. The list leaves out further states, from +52 up.", "The Ag ions lie on a symmetry axis and, by a rough count from the net moment, may have their d level partly filled, and no run started from a Jahn–Teller distortion that alternates from ion to ion. So r²SCAN could have missed a gap that needs such a distortion, or an order of the orbitals or charges.", "It is a half-metal, with its gap in the minority spin."]}}